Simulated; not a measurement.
{"formula": "Zn2Ga2Sn", "space_group": "I4/mmm", "property": "optical response and colour of a metal", "method": {"name": "r²SCAN", "program": "dft", "known_error": "In our tests on 21 metals, its reflectance near 633 nm missed the measured one by 4 percentage points in the median, but by 19 to 28 in copper, TiN and AuAl₂, and in an earlier test by 38 in VN."}, "notes": ["The spectrum is that of independent particles, without local fields or spin–orbit coupling. The free electrons' damping isn't calculated, but taken as 0.1 eV. The transitions between bands are smeared by 0.1 eV, and their lifetimes, which would smooth peaks and dips, are left out.", "A reflectance is a flat surface's at normal incidence, and the colour is that of its mirror reflection in daylight. They and ε are means over polarisations. The film is free-standing and has that mean ε, and the sunlight is AM1.5G. The sphere is far smaller than the wavelength, and a value for a range is a mean over photon energy.", "The lowest plasmon is taken as the first energy at which ε₁ rises through zero with an ε₂ under 2, or under 5 if that zero is sharp. The strongest peak of energy loss can lie far higher. Over 8 eV ε₁ often grazes zero, so the plasmon can be many eV wide, and another zero could have counted. Its energy hasn't been tested against measurement.", "The remaining notes are on the crystal's structure and ground state.", "r²SCAN puts grey tin, the reference for Sn, about 0.1 eV per atom too far below white tin, the metal (against the real difference in Mehl et al., arXiv:2010.07168). So a metal's formation energy can be about 0.1 eV too high for each Sn atom, as our fit to measured intermetallics also finds, with a wide scatter. That changes its energy above the hull only where elemental Sn is a competing phase."], "values": {"unscreened_plasma_energy_of_free_electrons_eV": 8.5, "least_unscreened_plasma_energy_over_polarisations_eV": 7.17, "polarisation_of_plasmon_and_onset": "across c", "lowest_plasmon_eV": 13.44, "interband_onset_eV": null, "reflectance_percent": {"450 nm": 83, "550 nm": 84, "633 nm": 83, "650 nm": 83}, "permittivity_at_633_nm": {"ε1": -44, "ε2": 41}, "interband_ε2": {"0.5 eV": 52, "0.75 eV": 44, "1 eV": 47, "1.25 eV": 77, "1.5 eV": 68, "2 eV": 37, "3 eV": 11, "5 eV": 2.2}, "plasmonic_quality_−ε1/ε2_at_633_nm": 1.1, "colour_CIELAB": {"L*": 93, "a*": 0, "b*": 1, "C*": 1}, "sunlight_absorbed_by_an_opaque_piece_percent": 18, "daylight_through_a_10_nm_film_percent": 8, "width_of_hyperbolic_range_eV": 0.0, "absorption_of_a_small_sphere_in_water_um2_per_um3": {"400 to 700 nm": 4.8, "700 to 1350 nm": 1.8}, "mean_interband_ε2_from_800_to_2500_nm": 58}, "structure": {"cell": {"a": 4.054, "c": 11.493}, "sites": [["Zn", "4d", 0, 0.5, 0.25], ["Ga", "4e", 0, 0, 0.3911], ["Sn", "2a", 0, 0, 0]], "relaxed_in": "r²SCAN", "starting_structure": "a calculated one from the Alexandria database"}, "ground_state": {"method": "r²SCAN", "program": "dft", "energy_above_hull_meV_per_atom": 113, "magnetic_order": "none"}, "notes_on_the_results": {"notes": ["The free electrons' plasma energy is 8.50 eV (9.1 across c and 7.2 along c). The plasmon is given for light polarised across c, where the crystal conducts best. With the transitions between bands, the lowest plasmon lies at 13.44 eV, where that polarisation's ε₁ rises through zero and ε₂, with the free electrons' part, is 0.25.", "Up to 8 eV, the mean ε₂ of the transitions between bands has a local peak of 81 at 1.4 eV. For light polarised across c, the ε₂ of the transitions between bands is already over 1 at 0.3 eV, the lowest energy that is looked at, so no onset is given. A clear window, in which it stays under 1 just above the plasmon, is looked for only where the plasmon lies under 5 eV.", "The absorption of a small sphere of it in water has no strong, clear peak between 0.5 and 5 eV, but rises to 57 μm² per μm³ by 5 eV. The sphere's plasmon needs ε₁ near −3.5 and a small ε₂.", "From 1.08 eV to 1.29 eV, ε₁ is negative for one polarisation and positive for another. But to count as hyperbolic it has to be larger in size than ε₂ in both, and no such range is 0.05 eV wide. Within that stretch it comes nearest at 1.16 eV, where ε is −16 + 64i across c and 15 + 67i along c."]}, "run_times": {"this_property": ["r²SCAN single point with independent-particle optics (5 atoms, 800 k-points, 400-point k-mesh for the optics, 64 bands, k·p interpolation between the k-points): 45 s on 4 vCPUs (Intel Xeon)."]}}